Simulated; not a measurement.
{"formula": "Ca2AuN", "space_group": "Cmcm", "property": "phonon-limited electrical resistivity", "method": {"name": "An attempt at harmonic phonons and their coupling to the electrons by linear response in r²SCAN, without spin–orbit coupling", "program": "dft", "known_error": "In our tests it gave 0.35 to 1.6 times the measured resistivities of 37 compounds, and typically 0.85 times."}, "caution": "The crystal's structure or ground state is in some doubt; see the notes after the results.", "structure": {"cell": {"a": 3.532, "b": 18.121, "c": 4.915}, "sites": [["Ca", "4c", 0, 0.1044, 0.25], ["Ca", "4c", 0, 0.2838, 0.25], ["Au", "4c", 0, 0.4596, 0.25], ["N", "4c", 0, 0.6933, 0.25]], "relaxed_in": "r²SCAN", "starting_structure": "a measured one from the Crystallography Open Database"}, "values": {"resistivity_300K_microohm_cm": null}, "ground_state": {"method": "r²SCAN", "program": "dft", "energy_above_hull_meV_per_atom": 0, "magnetic_order": "none"}, "notes_on_the_results": {"notes": ["No value is given. On its mesh of k-points, and without spin–orbit coupling, r²SCAN gives it a gap of about 0.2 eV, so the linear response wasn't started. The crystal may be a semiconductor, or a semimetal whose small pockets that mesh misses.", "The remaining notes are on the crystal's structure and ground state.", "The ground state's bands, in r²SCAN, touch or overlap only slightly, and that functional can close a real gap."]}, "run_times": {"this_property": ["r²SCAN single point, 2 runs (8 atoms): 6 s (60 k-points) and 9 s (288 k-points) on 4 vCPUs.", "r²SCAN relaxation (8 atoms, 288 k-points, 3 steps): 10 s on 4 vCPUs (Intel Xeon 6975P-C).", "Together these used 1.7 vCPU-minutes."]}}